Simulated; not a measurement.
{"material": "amorphous Al₄₅Sr₃₃Hf₂₂ oxide", "nominal_atomic_percent": {"Al": 18.4, "Hf": 9.0, "O": 59.1, "Sr": 13.5}, "how_its_cells_were_made": "The learned potential PET-MAD-S 1.6 cooled 6 melts of about 98 atoms (starting temperature 3800 to 4400 K) at 84 to 97 K/ps, with its pressure corrected to DFT's, to 45% of their starting temperature, and then to 300 K in a few ps. VASP, in r²SCAN+rVV10 without spin, then relaxed each glass's atoms and volume at 0 K. Springs kept the hot anions from pairing. So fast a quench leaves more disorder than a real glass has, and the composition may really crystallise or unmix.", "cell": "Number 6 of 6. One cell's values scatter about the glass's.", "atoms_in_the_cell": {"Al": 18, "Hf": 8, "O": 57, "Sr": 14}, "structure": {"method": "A learned potential's quench, last relaxed in r²SCAN+rVV10 by our DFT code.", "cubic_cell_side_angstrom": 11.072, "positions_angstrom": {"Al": [[8.85, 10.24, 6.74], [9.6, 8.35, 4.66], [5.53, 1.05, 4.45], [6.63, 6.69, 9.89], [0.04, 4.08, 5.71], [0.17, 10.58, 4.6], [8.85, 7.96, 8.81], [0.15, 2.39, 10.61], [3.13, 4.63, 5.47], [6.84, 5.75, 1.84], [5.74, 10.09, 6.57], [10.89, 4.55, 8.46], [9.24, 5.97, 4.11], [3.23, 3.05, 10.41], [10.47, 0.44, 1.76], [1.38, 6.73, 4.08], [7.78, 10.41, 2.55], [5.87, 4.38, 4.25]], "Hf": [[1.48, 8.75, 1.69], [8.37, 5.29, 6.87], [3.04, 9.59, 4.49], [4.85, 8.56, 1.08], [9.03, 2.25, 8.08], [3.48, 5.29, 8.79], [2.3, 1.87, 4.4], [3.68, 9.12, 9.4]], "O": [[1.87, 1.95, 10.52], [7.36, 1.76, 9.03], [4.21, 4.98, 4.19], [10.5, 7.5, 9.02], [2.93, 4.79, 10.72], [9.74, 4.37, 4.45], [10.46, 1.38, 9.37], [3.29, 7.35, 8.48], [7.28, 5.72, 0.17], [5.5, 6.87, 2.09], [9.0, 9.68, 8.37], [8.01, 3.33, 6.59], [3.08, 2.89, 5.83], [11.03, 8.18, 0.68], [2.35, 7.77, 5.12], [2.42, 2.76, 2.66], [8.92, 10.77, 1.23], [6.69, 5.41, 5.45], [0.88, 10.68, 1.19], [0.01, 4.1, 10.25], [1.46, 5.16, 5.02], [3.94, 5.21, 6.85], [0.02, 3.14, 7.3], [6.32, 4.28, 2.52], [5.93, 2.72, 4.69], [8.63, 9.11, 3.45], [7.78, 8.15, 10.17], [10.26, 9.56, 5.73], [2.77, 8.38, 0.15], [7.35, 9.56, 6.14], [10.57, 2.08, 1.15], [1.02, 9.38, 3.61], [4.54, 2.64, 0.39], [3.91, 0.53, 3.86], [7.65, 6.77, 8.13], [6.94, 0.46, 3.57], [1.75, 6.61, 2.37], [1.44, 5.36, 8.41], [5.28, 9.57, 8.17], [10.68, 7.06, 4.01], [9.15, 0.86, 6.6], [5.43, 0.65, 6.18], [4.62, 10.26, 10.91], [9.04, 4.31, 8.64], [5.59, 5.38, 9.08], [5.23, 7.7, 10.39], [8.24, 6.28, 2.75], [8.63, 7.05, 5.4], [10.4, 5.47, 6.76], [1.71, 0.04, 5.34], [0.5, 2.65, 4.7], [3.63, 3.15, 8.71], [4.76, 9.1, 5.43], [2.11, 10.08, 8.69], [6.55, 9.4, 1.76], [10.33, 0.49, 3.52], [3.5, 9.19, 2.59]], "Sr": [[6.64, 3.46, 10.61], [3.84, 4.77, 1.88], [0.32, 3.83, 2.52], [5.55, 2.88, 7.16], [1.83, 1.49, 7.9], [5.35, 7.09, 7.0], [8.59, 2.1, 4.56], [1.08, 7.44, 7.26], [11.06, 10.0, 9.9], [6.94, 10.49, 9.99], [0.98, 6.3, 10.69], [8.82, 8.01, 1.16], [3.3, 0.75, 1.26], [6.55, 7.95, 4.11]]}}, "density": {"method": "The volume that VASP's r²SCAN+rVV10 gave after the learned potential's quench.", "known_error": "It was 4% from the measured density (root mean square) in 45 oxide glasses and dense films.", "g_per_cm3": 4.96}, "thermal_conductivity": {"method": "Calculated by the harmonic theory of Allen and Feldman, in r²SCAN+rVV10 without spin, by our plane-wave PAW DFT code. That relaxed the cell's atoms again at its volume, to 0.003 eV/Å, and found its force constants by perturbation theory, at 500 eV and Γ. They were interpolated to 4×4×4 wavevectors, with the long-ranged forces of the Born charges. A mode's diffusivity sums its couplings to the others by the heat flux, and we gave that sum's delta function a Gaussian's standard deviation of 1.2 meV, which is four spacings of the lower half of the modes. The modes have Bose–Einstein statistics, and the structure is frozen at every temperature. Anharmonicity, the long free paths of sound waves, any electrons' heat and a film's interfaces are left out.", "known_error": "It usually reads low, and it failed its check on films. For about 55 bulk oxide glasses at room temperature, it gave a median 0.8 of the measured value, and 0.65 to 1.1 for eight in ten. About a quarter of those were measured as diffusivities, which we multiplied by our own heat capacities. For 19 oxide and nitride films the median was 0.8 too, but that range was 0.5 to 1.6, and it predicted the changes between one laboratory's films no better than assuming none. In–Zn and In–Ga–Zn oxides read 0.45 to 0.75, and no oxide of Hf or Zr could be checked. Other temperatures are nearly unchecked, and the cold values can be much lower still, as Si₃N₄'s was at 100 K.", "at_300_k_w_per_m_k": 0.726, "along_x_y_and_z_at_300_k_w_per_m_k": [0.747, 0.723, 0.707], "by_temperature_w_per_m_k": {"100 K": 0.364, "150 K": 0.503, "200 K": 0.603, "250 K": 0.675, "300 K": 0.726, "400 K": 0.79, "500 K": 0.826, "600 K": 0.848}}, "dielectric_response": {"method": "Perturbation theory in r²SCAN+rVV10 by our DFT code, on a shifted 2×2×2 mesh, with the ions' part from the harmonic modes at Γ. One soft mode can dominate that part in a cell.", "known_error": "These weren't themselves checked against measurements. In 356 oxide cells both constants were a median 2% above those of a method in VASP, whose static constant erred by about 25% against measured oxides. That one was 1.6 to 1.8 times too high for five of nine films with much La or Zr, and only 0.4 to 0.6 of the four highest measured constants, those of Nb₂O₅, SrTa₂O₆, LaLuO₃ and a bismuth borate.", "electronic_dielectric_constant": 3.14, "static_dielectric_constant": 10.8, "mean_born_charges_e": {"Al": 2.63, "Hf": 4.38, "O": -2.05, "Sr": 2.46}}, "run_times": ["r²SCAN+rVV10 relaxation, perturbation theory with a field and Allen–Feldman sums in our DFT code (97 atoms): 609 s on 16 vCPUs (AMD EPYC)."]}